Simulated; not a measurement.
{"formula": "ZnN2H4Te", "space_group": "P2_1", "property": "Raman spectrum", "method": {"name": "harmonic modes at Γ, from force constants by displacements in r²SCAN+rVV10, and Born charges and Raman tensors by perturbation theory in r²SCAN, with Placzek's formula for a powder's areas at 532 nm and 300 K, off resonance", "program": "The DFT code, with our own scripts for the modes, their symmetries and their areas", "known_error": "In our tests on 40 insulators, half of 110 measured Raman lines were met within 1.4%, and nine in ten within 7%; the line of largest area was the one that is measured strongest in 8 of 10 crystals (whose spectra we took from memory), and no efficiency was set against a measured one."}, "notes": ["Strongest means of largest area. Widths aren't calculated, and a narrow line may stand taller.", "Only a few kinds of bond are examined in naming a mode's motion, so it may also stretch others.", "Polar modes are given at their transverse frequencies, with only the Raman area that is scattered within about 15 cm⁻¹ of those. Their longitudinal and oblique waves scatter at other frequencies, and are left out of the lines, the total and the shares.", "Stability away from Γ wasn't calculated.", "The values leave out spin–orbit coupling.", "The remaining notes are on the crystal's structure and ground state.", "The gap in r²SCAN+rVV10 is typically 20 to 30% too narrow, by our tests."], "caution": "Some of these results are doubtful; see the notes after them.", "values": {"lines_allowed_by_symmetry": 45, "strongest_line_cm-1": 3347, "strongest_line_percent_of_area": 13, "strongest_line_efficiency_1e-9_per_cm_per_sr": 260, "total_efficiency_1e-9_per_cm_per_sr": 1900, "lines": [{"frequency_cm-1": 42, "symmetry": "A", "area_percent_of_strongest": null, "kinetic_energy_and_motion": "Te 53%, Zn 30%"}, {"frequency_cm-1": 57, "symmetry": "A", "area_percent_of_strongest": 4, "kinetic_energy_and_motion": "Te 51%, Zn 31%, N 16%"}, {"frequency_cm-1": 83, "symmetry": "B", "area_percent_of_strongest": "<1", "kinetic_energy_and_motion": "N 42%, Te 31%, Zn 21%"}, {"frequency_cm-1": 96, "symmetry": "B", "area_percent_of_strongest": 11, "kinetic_energy_and_motion": "N 72%; shifts N₂H₄ groups"}, {"frequency_cm-1": 102, "symmetry": "A", "area_percent_of_strongest": 25, "kinetic_energy_and_motion": "N 65%; shifts N₂H₄ groups"}, {"frequency_cm-1": 108, "symmetry": "A", "area_percent_of_strongest": 91, "kinetic_energy_and_motion": "N 60%, Zn 17%; shifts N₂H₄ groups"}, {"frequency_cm-1": 111, "symmetry": "B", "area_percent_of_strongest": 4, "kinetic_energy_and_motion": "N 42%, Zn 31%, Te 19%"}, {"frequency_cm-1": 129, "symmetry": "A", "area_percent_of_strongest": 96, "kinetic_energy_and_motion": "Te 41%, Zn 32%, N 23%"}, {"frequency_cm-1": 154, "symmetry": "B", "area_percent_of_strongest": 1, "kinetic_energy_and_motion": "Te 68%, Zn 17%"}, {"frequency_cm-1": 177, "symmetry": "A", "area_percent_of_strongest": 7, "kinetic_energy_and_motion": "Zn 58%, Te 40%"}, {"frequency_cm-1": 180, "symmetry": "B", "area_percent_of_strongest": 2, "kinetic_energy_and_motion": "Zn 63%, Te 35%"}, {"frequency_cm-1": 183, "symmetry": "A", "area_percent_of_strongest": 4, "kinetic_energy_and_motion": "Zn 56%, Te 34%"}, {"frequency_cm-1": 188, "symmetry": "B", "area_percent_of_strongest": "<1", "kinetic_energy_and_motion": "Zn 63%, Te 25%"}, {"frequency_cm-1": 235, "symmetry": "A", "area_percent_of_strongest": 22, "kinetic_energy_and_motion": "N 62%, Zn 22%"}, {"frequency_cm-1": 244, "symmetry": "B", "area_percent_of_strongest": 6, "kinetic_energy_and_motion": "N 66%, H 26%; turns N₂H₄ groups"}, {"frequency_cm-1": 244, "symmetry": "A", "area_percent_of_strongest": 8, "kinetic_energy_and_motion": "N 65%, H 31%; turns N₂H₄ groups"}, {"frequency_cm-1": 249, "symmetry": "B", "area_percent_of_strongest": 1, "kinetic_energy_and_motion": "N 59%, Zn 22%, H 19%"}, {"frequency_cm-1": 364, "symmetry": "B", "area_percent_of_strongest": 8, "kinetic_energy_and_motion": "H 59%, N 35%; turns N₂H₄ groups"}, {"frequency_cm-1": 367, "symmetry": "A", "area_percent_of_strongest": 6, "kinetic_energy_and_motion": "H 56%, N 37%; turns N₂H₄ groups"}, {"frequency_cm-1": 409, "symmetry": "A", "area_percent_of_strongest": 7, "kinetic_energy_and_motion": "H 57%, N 39%; turns N₂H₄ groups"}, {"frequency_cm-1": 421, "symmetry": "B", "area_percent_of_strongest": 4, "kinetic_energy_and_motion": "H 57%, N 39%; turns N₂H₄ groups"}, {"frequency_cm-1": 673, "symmetry": "A", "area_percent_of_strongest": 2, "kinetic_energy_and_motion": "H 88%; bends N₂H₄ groups"}, {"frequency_cm-1": 679, "symmetry": "B", "area_percent_of_strongest": "<1", "kinetic_energy_and_motion": "H 87%; bends N₂H₄ groups"}, {"frequency_cm-1": 932, "symmetry": "B", "area_percent_of_strongest": "<1", "kinetic_energy_and_motion": "N 76%, H 24%; stretches N–N"}, {"frequency_cm-1": 939, "symmetry": "A", "area_percent_of_strongest": 20, "kinetic_energy_and_motion": "N 80%, H 20%; stretches N–N"}, {"frequency_cm-1": 1110, "symmetry": "B", "area_percent_of_strongest": 3, "kinetic_energy_and_motion": "H 73%, N 27%; bends N₂H₄ groups"}, {"frequency_cm-1": 1122, "symmetry": "A", "area_percent_of_strongest": 42, "kinetic_energy_and_motion": "H 77%, N 23%; bends N₂H₄ groups"}, {"frequency_cm-1": 1153, "symmetry": "A", "area_percent_of_strongest": 13, "kinetic_energy_and_motion": "H 91%; bends N₂H₄ groups"}, {"frequency_cm-1": 1154, "symmetry": "B", "area_percent_of_strongest": 4, "kinetic_energy_and_motion": "H 91%; bends N₂H₄ groups"}, {"frequency_cm-1": 1317, "symmetry": "A", "area_percent_of_strongest": 3, "kinetic_energy_and_motion": "H 84%, N 16%; bends N₂H₄ groups"}, {"frequency_cm-1": 1317, "symmetry": "B", "area_percent_of_strongest": 3, "kinetic_energy_and_motion": "H 84%, N 16%; bends N₂H₄ groups"}, {"frequency_cm-1": 1373, "symmetry": "A", "area_percent_of_strongest": 6, "kinetic_energy_and_motion": "H 82%, N 18%; bends N₂H₄ groups"}, {"frequency_cm-1": 1382, "symmetry": "B", "area_percent_of_strongest": 2, "kinetic_energy_and_motion": "H 82%, N 18%; bends N₂H₄ groups"}, {"frequency_cm-1": 1649, "symmetry": "A", "area_percent_of_strongest": 3, "kinetic_energy_and_motion": "H 93%; bends N₂H₄ groups"}, {"frequency_cm-1": 1657, "symmetry": "B", "area_percent_of_strongest": 3, "kinetic_energy_and_motion": "H 96%; bends N₂H₄ groups"}, {"frequency_cm-1": 1661, "symmetry": "B", "area_percent_of_strongest": 4, "kinetic_energy_and_motion": "H 93%; bends N₂H₄ groups"}, {"frequency_cm-1": 1662, "symmetry": "A", "area_percent_of_strongest": 4, "kinetic_energy_and_motion": "H 95%; bends N₂H₄ groups"}, {"frequency_cm-1": 3266, "symmetry": "A", "area_percent_of_strongest": 62, "kinetic_energy_and_motion": "H 95%; stretches N–H"}, {"frequency_cm-1": 3267, "symmetry": "B", "area_percent_of_strongest": 6, "kinetic_energy_and_motion": "H 95%; stretches N–H"}, {"frequency_cm-1": 3346, "symmetry": "B", "area_percent_of_strongest": 20, "kinetic_energy_and_motion": "H 96%; stretches N–H symmetrically"}, {"frequency_cm-1": 3347, "symmetry": "A", "area_percent_of_strongest": 100, "kinetic_energy_and_motion": "H 96%; stretches N–H symmetrically"}, {"frequency_cm-1": 3386, "symmetry": "A", "area_percent_of_strongest": 96, "kinetic_energy_and_motion": "H 92%; stretches N–H antisymmetrically"}, {"frequency_cm-1": 3388, "symmetry": "B", "area_percent_of_strongest": 23, "kinetic_energy_and_motion": "H 92%; stretches N–H antisymmetrically"}, {"frequency_cm-1": 3430, "symmetry": "A", "area_percent_of_strongest": 16, "kinetic_energy_and_motion": "H 92%; stretches N–H antisymmetrically"}, {"frequency_cm-1": 3431, "symmetry": "B", "area_percent_of_strongest": 7, "kinetic_energy_and_motion": "H 92%; stretches N–H antisymmetrically"}], "optical_modes_by_where_symmetry_allows_them": {"Raman and infrared": "23A + 22B"}, "mean_electronic_permittivity": 4.56}, "structure": {"cell": {"a": 4.188, "b": 6.849, "c": 7.224, "beta": 99.5}, "sites": [["Zn", "2a", 0.2317, 0, 0.4484], ["N", "2a", 0.165, 0.8788, 0.1809], ["N", "2a", 0.3928, 0.9531, 0.0681], ["H", "2a", 0.0718, 0.3983, 0.8819], ["H", "2a", 0.203, 0.7319, 0.1967], ["H", "2a", 0.2943, 0.9363, 0.9297], ["H", "2a", 0.4053, 0.1002, 0.0921], ["Te", "2a", 0.2148, 0.3742, 0.3699]], "relaxed_in": "r²SCAN+rVV10", "starting_structure": "a measured one from the Crystallography Open Database"}, "ground_state": {"method": "r²SCAN+rVV10", "program": "dft", "energy_above_hull_meV_per_atom": 134, "magnetic_order": "none"}, "notes_on_the_results": {"notes": ["Its lines under 50 cm⁻¹ aren't counted among the strongest, in the shares or in the efficiencies. They lie close to the laser's own line, and their areas go nearly as the inverse square of an unsure frequency. As calculated, and in percent of the strongest line above 50 cm⁻¹, the area is 10 at 42 cm⁻¹.", "The line at 3386 cm⁻¹ is 96% as strong as the strongest, so a small error could make them change places.", "A spectrum might not resolve the strongest and the line at 3346.2 cm⁻¹. As one line, they would have an efficiency of 309 × 10⁻⁹ per cm and steradian, but only vibrations that symmetry makes equal count as one line here.", "In the vibration at 3347 cm⁻¹, with the largest move of an atom taken as 0.1 Å, the first-order changes of length include −0.01 to +0.11 Å for N–H (1.02 to 1.03 Å long).", "For the three strongest lines above 50 cm⁻¹, the sites with at least 15% of the kinetic energy are: H3 (69%) and H4 (26%) in the A line at 3347 cm⁻¹; H2 (81%) in the A line at 3386 cm⁻¹; Te (41%) and Zn (32%) in the A line at 129 cm⁻¹. An element's sites are numbered in the structure's order.", "With a least direct gap of only 2.82 eV in r²SCAN+rVV10, the Raman strengths are rough, and in our test a gap of 1.2 eV gave ZnO the wrong strongest line. They grow fast as a gap narrows, so any error in the gap shows in them, and a laser of 2.33 eV that is near the real gap, or above it, gives other strengths, by resonance."]}, "run_times": {"this_property": ["r²SCAN+rVV10 finite-difference Γ-point phonons with their ground state (16 atoms, 72 k-points): 2.1 min on 16 vCPUs (AMD EPYC).", "r²SCAN DFPT permittivity and Born charges with their ground state (16 atoms, 72 k-points, further k-points of its own for the field's response): 41 s on 16 vCPUs (Intel Xeon).", "r²SCAN DFPT Raman tensors and χ⁽²⁾ with their ground state (16 atoms, 96 k-points, 270-point k-mesh for the density and further k-points of its own for the field's response): 3.6 min on 16 vCPUs (AMD EPYC).", "Together these used 1.7 vCPU-hours."]}}